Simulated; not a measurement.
{"formula": "C16H40CuN14", "space_group": "I4/m", "property": "electric field gradients and quadrupole couplings", "method": {"name": "r²SCAN+rVV10", "program": "dft", "known_error": "In our tests on 74 crystals, none a known magnet or with a U, 83 quadrupole couplings lay typically 10% from the measured ones, but small ones can be far off, and in four salts with nearly degenerate d orbitals Fe's Mössbauer splittings were mostly 1.6 to 3 times too large."}, "notes": ["The gradients are for atoms at rest. Vzz is the tensor's principal value of largest size. A coupling is the size of eQVzz/h, for the isotope's tabulated quadrupole moment Q (Stone, IAEA, INDC(NDS)-0833, 2021). A site's number counts its element's sites in the structure's order.", "The gradients are those of the magnetic state, whose order, uneven filling of the orbitals or slight distortion can give a site a gradient or an asymmetry that the structure's symmetry forbids. Where it makes a site's atoms differ, the largest is given. An NQR line leaves out the hyperfine field of that order, which would split it.", "Our tests had no ²H, and no ¹⁴N in a molecule. Where water or a CH₃, NH₃ or NH₄ group turns, a measured coupling is an average, and can be far smaller.", "The remaining notes are on the crystal's structure and ground state.", "r²SCAN makes azides too stable beside N₂. So an azide can seem stable though the real one would release energy by giving off N₂.", "Without a U, the gap in r²SCAN+rVV10 of a compound with moments on an open d shell can be several times too narrow.", "r²SCAN+rVV10 can choose the wrong magnetic order, or give one to a crystal that really has none."], "caution": "The crystal's structure or ground state is in some doubt; see the notes after the results.", "structure": {"cell": {"a": 10.243, "c": 11.731}, "sites": [["Cu", "2a", 0, 0, 0], ["C", "16i", 0.031, 0.3862, 0.328], ["C", "16i", 0.0622, 0.2593, 0.2683], ["N", "4d", 0, 0.5, 0.25], ["N", "8h", 0.0703, 0.8209, 0], ["N", "8h", 0.1845, 0.7979, 0], ["N", "8h", 0.2307, 0.294, 0], ["H", "16i", 0.019, 0.778, 0.2179], ["H", "16i", 0.0536, 0.6253, 0.3835], ["H", "16i", 0.0849, 0.1879, 0.3344], ["H", "16i", 0.081, 0.6126, 0.1196], ["H", "16i", 0.1471, 0.2674, 0.2126]], "relaxed_in": "r²SCAN+rVV10", "starting_structure": "a measured one from the Crystallography Open Database"}, "values": {"sites": {"Cu": {"Vzz_1e21_V_per_m2": -2.41, "asymmetry": 0.0, "Vzz_axis": "along c", "isotope": "63Cu", "quadrupole_coupling_size_MHz": 12.8, "highest_NQR_line_MHz": 6.42}, "C1": {"Vzz_1e21_V_per_m2": 4.07, "asymmetry": 0.23}, "C2": {"Vzz_1e21_V_per_m2": 0.99, "asymmetry": 0.16}, "N1": {"Vzz_1e21_V_per_m2": 0.178, "asymmetry": 0.0, "isotope": "14N", "quadrupole_coupling_size_MHz": 0.088, "highest_NQR_line_MHz": 0.066}, "N2": {"Vzz_1e21_V_per_m2": 5.78, "asymmetry": 0.19, "isotope": "14N", "quadrupole_coupling_size_MHz": 2.86, "highest_NQR_line_MHz": 2.28}, "N3": {"Vzz_1e21_V_per_m2": -1.12, "asymmetry": 0.08, "isotope": "14N", "quadrupole_coupling_size_MHz": 0.553, "highest_NQR_line_MHz": 0.425}, "N4": {"Vzz_1e21_V_per_m2": -2.61, "asymmetry": 0.38, "isotope": "14N", "quadrupole_coupling_size_MHz": 1.29, "highest_NQR_line_MHz": 1.09}, "H1": {"Vzz_1e21_V_per_m2": 2.79, "asymmetry": 0.04, "isotope": "2H", "quadrupole_coupling_size_MHz": 0.193, "highest_NQR_line_MHz": 0.146}, "H2": {"Vzz_1e21_V_per_m2": 2.59, "asymmetry": 0.07, "isotope": "2H", "quadrupole_coupling_size_MHz": 0.179, "highest_NQR_line_MHz": 0.137}, "H3": {"Vzz_1e21_V_per_m2": 2.78, "asymmetry": 0.03, "isotope": "2H", "quadrupole_coupling_size_MHz": 0.192, "highest_NQR_line_MHz": 0.146}, "H4": {"Vzz_1e21_V_per_m2": 2.63, "asymmetry": 0.08, "isotope": "2H", "quadrupole_coupling_size_MHz": 0.182, "highest_NQR_line_MHz": 0.14}, "H5": {"Vzz_1e21_V_per_m2": 2.78, "asymmetry": 0.04, "isotope": "2H", "quadrupole_coupling_size_MHz": 0.192, "highest_NQR_line_MHz": 0.146}}}, "ground_state": {"method": "r²SCAN+rVV10", "program": "dft", "energy_above_hull_meV_per_atom": 238, "magnetic_order": "ferromagnetic", "kind_of_order_is_decided_in_this_method": false}, "notes_on_the_results": {"notes": ["By Löwdin's projections, Cu's d orbitals hold 9.38 electrons, and dxy + dx²−y² − (dxz + dyz)/2 − dz² is −0.47, with z along the axis of Vzz. These counts move charge from anions to cations, so they compare only between sites with like neighbours, and to about 0.03 electron. A positive imbalance makes Vzz more positive, but uneven p orbitals, which aren't counted, often outweigh it.", "The remaining notes are on the crystal's structure and ground state.", "Its volume ends 7% smaller than in the measured structure from which it began. The calculation leaves out thermal and zero-point expansion.", "The magnetic order is undecided, since the lowest states are too close to rank with confidence. The spins lie 9.3 Å or more apart and hardly couple, so they would be paramagnetic at all but the lowest temperatures."]}, "run_times": {"this_property": ["r²SCAN+rVV10 single point with electric field gradients (71 atoms, 4×4×4 k-mesh, spin-polarised): 50 s on 16 vCPUs (AMD EPYC).", "r²SCAN+rVV10 single point (71 atoms, 4×4×4 k-mesh, spin-polarised): 53 s on 16 vCPUs (AMD EPYC).", "Together these used 27 vCPU-minutes."]}}